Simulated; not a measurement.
{"formula": "Fe5Si2B", "space_group": "I4/mcm", "property": "surface energy and work function", "of": {"face": "(1 0 1)", "termination": "Fe, with Si at 0.39 Å beneath it as cut"}, "method": {"name": "r²SCAN on a slab", "program": "dft", "known_error": "In our r²SCAN tests on four faces of Fe and Ni, work functions were 0.25 to 1.0 eV too low, and Fe's mean surface energy matched measurement; other magnets' are untested."}, "notes": ["The slab was started in the crystal's magnetic order, and no other was tried at the face.", "The surface stress is rough: in our test on one face of a metal, it went from 0.8 to 1.9 N/m with the mesh and the thickness.", "The moments are sizes, for each element's outermost atoms, however deep those lie. Each is within a sphere whose radius is about 0.4 of its atom's shortest bond, so a change in that bond at the face changes the value by that alone.", "The cut breaks 35.2 Fe–Fe (2.21 to 2.84 Å), 28.2 Fe–Si (2.33 to 2.60 Å), 9.4 Fe–B (2.21 to 2.22 Å) and 2.3 B–B (2.21 Å) bonds per nm², for the two new faces together.", "The slab is bare and stoichiometric. A learned potential (PET-OMat) chose its cut and starting positions, from which r²SCAN relaxed it. A reconstruction may have been missed, and no other thickness was tried.", "The remaining notes are on the crystal's structure and ground state.", "r²SCAN puts the magnetic metals Cr, Fe and Co too low in energy beside many of their compounds, so one that has been made can seem unstable, most of all where that element is among its competing phases.", "r²SCAN can give a metal moments that are too large, or that the real one lacks, and can choose the wrong order."], "structure": {"cell": {"a": 8.72, "c": 4.414}, "sites": [["Fe", "4b", 0, 0.5, 0.25], ["Fe", "16k", 0.0692, 0.2092, 0], ["Si", "8h", 0.1692, 0.6692, 0], ["B", "4a", 0, 0, 0.25]], "relaxed_in": "r²SCAN", "starting_structure": "a calculated one from the Materials Project", "slab": {"atoms": 96, "thickness_A": 11.8, "surface_cell": {"a": 6.55, "b": 13.1, "gamma": 83.5}}}, "values": {"surface_energy_J_per_m2": 1.93, "work_function_eV": 4.31, "tensile_surface_stress_averaged_over_directions_N_per_m": 1.4, "outer_atoms_move_out_from_slab_middle_A": {"Fe": -0.2}, "moment_within_spheres_of_topmost_atoms_μB": {"Fe": 2.83}, "their_moment_within_spheres_in_the_crystal_μB": {"Fe": 2.13}}, "ground_state": {"method": "r²SCAN", "program": "dft", "energy_above_hull_meV_per_atom": 46, "magnetic_order": "antiferromagnetic"}, "run_times": {"this_property": ["The learned potential PET-OMat, first guess at the structure, which DFT may not use (32 atoms): 8 s on 4 vCPUs (Intel Xeon).", "The learned potential PET-OMat, screening and relaxations of candidate slabs, 3 runs (at most 96 atoms): from 75 s (1 face) to 3.8 min (5 faces) on 16 vCPUs, summing to 6.8 min.", "r²SCAN relaxation in a fixed cell, 4 runs (spin-polarised, cell with vacuum): from 16 min (32 atoms, 54 k-points, 7 steps) to 2.1 h (96 atoms, 18 k-points, 13 steps) on 16 vCPUs, summing to 4.2 h.", "r²SCAN single point, 4 runs (spin-polarised): from 5.2 min (32 atoms, 780 k-points) to 42 min (96 atoms, 45 k-points, cell with vacuum) on 32 vCPUs (AMD EPYC), summing to 74 min.", "r²SCAN single point, 4 runs (32 atoms, spin-polarised): from 4.0 min (117 k-points, cell with vacuum) to 10 min (702 k-points) on 16 vCPUs, summing to 30 min.", "Together these used 116 vCPU-hours.", "These runs were for 4 cuts of its faces together."]}}